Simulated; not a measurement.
{"formula": "SiB6", "space_group": "Pm-3m", "property": "relaxed structure and ground state", "method": {"name": "PBE+D3", "program": "dft", "in_general": "The crystal is relaxed with density functional theory in a plane-wave PAW code, using PBE+D3, with spin. That is PBE, a GGA functional, with the D3(BJ) correction for dispersion forces. DFT starts from a learned potential's guess (PET-MAD or PET-OMat) where that lies near the starting structure, and from the starting structure too where the guess goes far. A few collinear magnetic orders are tried wherever a moment survives, and the relaxation keeps the starting symmetry unless such an order lowers it. All this is at 0 K, for perfectly ordered crystals, without zero-point energy, spin–orbit coupling or a Hubbard U."}, "caution": "Some of these results are doubtful; see the notes after them.", "structure": {"cell": {"a": 4.101}, "sites": [["Si", "1a", 0, 0, 0], ["B", "6f", 0.1999, 0.5, 0.5]], "relaxed_in": "PBE+D3", "starting_structure": "a calculated one from the Materials Project", "before_relaxation": {"space_group": "Pm-3m", "cell": {"a": 4.134}, "sites": [["Si", "1a", 0, 0, 0], ["B", "6f", 0.2, 0.5, 0.5]]}}, "values": {"volume_Å3_per_atom": 9.85, "density_g_per_cm3": 2.24, "formation_energy_eV_per_atom": 0.447, "band_gap_eV": 0.09, "least_direct_gap_eV": 0.61, "magnetic_order": "none"}, "notes_on_the_results": {"notes": ["Relaxed SiB₆: space group Pm-3m, 7 atoms in the primitive cell, 9.85 Å³ per atom, 2.24 g/cm³", "Neighbours: Si has 24 B at 3.01 Å. B has 5 B (1 at 1.64 and 4 at 1.74 Å).", "Formation energy: 0.447 eV per atom, from Si (space group Fd-3m) and α-rhombohedral B (space group R-3m).", "D3's coefficients for Si aren't steady in this crystal. As its lengths go from 85% to 102%, their change moves D3's energy by 60 meV per atom, by the program s-dftd3. In our tests of HSE06+D3, crystals in which it moved by over 8 meV per atom typically came out 2% larger in volume than in r²SCAN+rVV10, and others 3% smaller. So this cell and its energy may be false.", "Magnetism: no moments survive from a start with parallel spins.", "Band gap (PBE+D3): 0.09 eV, indirect, from X to M. The least direct gap is 0.61 eV, at X."], "on_the_method": {"caveats": ["D3's coefficients for Si aren't steady in this crystal. As its lengths go from 85% to 102%, their change moves D3's energy by 60 meV per atom, by the program s-dftd3. In our tests of HSE06+D3, crystals in which it moved by over 8 meV per atom typically came out 2% larger in volume than in r²SCAN+rVV10, and others 3% smaller. So this cell and its energy may be false.", "D3's coefficients change steeply with this crystal's size, which may have given it a false cell, energy, modulus or magnetic order.", "This cubic structure comes from an early report, and calculations find it mechanically unstable. Real SiB₆ is a far larger, disordered orthorhombic crystal."]}}, "run_times": {"this_calculation": ["The learned potential PET-MAD, first guess at the structure, which DFT may not use (7 atoms): 17 s on 4 vCPUs (AMD EPYC).", "PBE+D3 single point, 3 runs (7 atoms): from 5 s (128 k-points, spin-polarised) to 5 s (256 k-points, light settings) on 4 vCPUs (Intel Xeon), summing to 15 s.", "PBE+D3 relaxation, 3 runs (7 atoms): from 4 s to 5 s (both of those: 9×9×9 k-mesh, 4 steps) on 4 vCPUs (Intel Xeon), summing to 14 s.", "PBE+D3 single point with band energies, 2 runs (7 atoms, 500 k-points): 5 s (bands at 20 k-points) and 6 s (bands at 80 k-points) on 4 vCPUs (Intel Xeon).", "s-dftd3, D3 dispersion energies at several volumes (7 atoms): 1 s on 4 vCPUs (AMD EPYC).", "Together these used 3.9 vCPU-minutes."]}}